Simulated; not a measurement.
{"formula": "LaAu3Bi", "space_group": "Cmcm", "property": "orbital make-up of the electronic states", "method": {"name": "r²SCAN, with Löwdin's projections of the states", "program": "our DFT code", "known_error": "In our tests on 61 crystals, our DFT code and VASP agreed within 0.05 eV on a centre and 1 point on a share nine times in ten, but another choice of orbitals often changes a share by 10 to 60% of itself, and typically moves a centre by 0.1 eV, or by 0.3 for an early metal's d and 0.7 for a metal's p."}, "notes": ["Our DFT code projects the states on free atoms' orbitals, made orthogonal by Löwdin's method, and our own script averages over energy, so counts and shares are approximate.", "A shell's centre is the mean energy of the middle 80% of its filled states, over all its element's atoms, and its marks are the means around their 10% and 90% points. Its count includes its share of the bonds, so a formally empty shell has one too.", "Energies are from the Fermi level, and states are counted down to −12 eV, or −17 for La 5d, Bi 6s and Bi 6p. A shell may have gaps between its marks, so its centre is a mean and needn't be a level. Weight in a distant band can pull a mark far out, and the centre too.", "Densities of states are of both spins, and are converged to about 5%, except beside narrow peaks and in dips. Those at the Fermi level are averaged over about 0.1 eV, so beside a steep edge they take in its tail.", "The rest of the states lies in shells that aren't named, such as most elements' outer s, or in no orbital, as between the atoms. Most metals' empty p shells aren't projected on, so their neighbours' counts and shares take in part of that weight.", "The d shell of La is wide enough to take in part of the neighbours' states, so its weight in the filled states and at the Fermi level can be too high.", "The f shell of La is empty in the free atom, so its count is mixed in from other states, and its weight in the filled states and at the Fermi level depends much on the projection.", "These states are calculated without spin–orbit coupling, which would split Au 5d and Bi 6p."], "structure": {"cell": {"a": 3.819, "b": 27.69, "c": 4.612}, "sites": [["La", "4c", 0, 0.0773, 0.25], ["Au", "4c", 0, 0.3764, 0.25], ["Au", "4c", 0, 0.4742, 0.25], ["Au", "4c", 0, 0.6826, 0.25], ["Bi", "4c", 0, 0.7931, 0.25]], "relaxed_in": "r²SCAN", "starting_structure": "a calculated one from the Alexandria database"}, "values": {"filled_shells": {"La 5d": {"electrons_per_atom": 2.1, "centre_eV": -2.79, "lower_mark_eV": -6.0, "upper_mark_eV": -0.3}, "La 4f": {"electrons_per_atom": 0.2, "centre_eV": -2.19, "lower_mark_eV": -5.5, "upper_mark_eV": -0.2}, "Au 5d": {"electrons_per_atom": 9.6, "centre_eV": -4.65, "lower_mark_eV": -5.9, "upper_mark_eV": -3.2}, "Bi 6s": {"electrons_per_atom": 1.9, "centre_eV": -10.98, "lower_mark_eV": -12.4, "upper_mark_eV": -4.1}, "Bi 6p": {"electrons_per_atom": 3.3, "centre_eV": -3.26, "lower_mark_eV": -6.5, "upper_mark_eV": -0.5}}, "states_at_the_fermi_level_per_eV_per_atom": 0.48, "mean_states_per_eV_per_atom_in_ranges_from_the_fermi_level": {"−1.5 to 0 eV": 0.44, "−0.3 to 0 eV": 0.47, "0 to 0.3 eV": 0.46, "0 to 1.5 eV": 0.59}, "shares_at_the_fermi_level_percent": {"Bi 6p": 30, "La 5d": 29, "Au 5d": 9, "La 4f": 4, "Bi 6s": 1, "the rest": 26}, "states_at_the_fermi_level_per_eV_per_atom_of_its_element": {"La 5d": 0.7, "La 4f": 0.11, "Au 5d": 0.074, "Bi 6s": 0.025, "Bi 6p": 0.73}}, "ground_state": {"method": "r²SCAN", "program": "our DFT code", "energy_above_hull_meV_per_atom": 101, "magnetic_order": "none"}, "notes_on_the_results": {"notes": ["Within 1.5 eV of the Fermi level the density of states, per eV and atom and averaged over about 0.1 eV, is highest (0.87) at the upper end of that range. Within 1.5 eV of the Fermi level it is lowest (0.31) at −1.45 eV."]}, "run_times": {"this_property": ["Our DFT code, r²SCAN single point with density of states (10 atoms, 648 k-points, 4,046-point k-mesh for the density of states): 78 s on 16 vCPUs (AMD EPYC)."]}}